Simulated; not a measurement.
{"formula": "Sr3Au2Al9", "space_group": "Immm", "property": "electric field gradients and quadrupole couplings", "method": {"name": "r²SCAN", "program": "dft", "known_error": "These runs use's own PAW data, which differ from the ground state's."}, "notes": ["The gradients are for atoms at rest. Vzz is the tensor's principal value of largest size. A coupling is the size of eQVzz/h, for the isotope's tabulated quadrupole moment Q (Stone, IAEA, INDC(NDS)-0833, 2021). A site's number counts its element's sites in the structure's order.", "Spin–orbit coupling is left out, which can move the gradients at and beside Au. In our tests it moved some heavy elements' by next to nothing, and Bi's in Bi₂Se₃ by over half."], "caution": "Some of these results are doubtful; see the notes after them.", "values": {"sites": {"Sr1": {"Vzz_1e21_V_per_m2": -1.57, "asymmetry": 0.7, "isotope": "87Sr", "quadrupole_coupling_size_MHz": 11.6, "highest_NQR_line_MHz": 1.85}, "Sr2": {"Vzz_1e21_V_per_m2": 1.99, "asymmetry": 0.44, "isotope": "87Sr", "quadrupole_coupling_size_MHz": 14.6, "highest_NQR_line_MHz": 2.4}, "Au": {"Vzz_1e21_V_per_m2": 8.41, "asymmetry": 0.83, "Vzz_axis": "along b", "isotope": "197Au", "quadrupole_coupling_size_MHz": 111, "highest_NQR_line_MHz": 61.7}, "Al1": {"Vzz_1e21_V_per_m2": -2.57, "asymmetry": 0.54, "isotope": "27Al", "quadrupole_coupling_size_MHz": 9.12, "highest_NQR_line_MHz": 2.6}, "Al2": {"Vzz_1e21_V_per_m2": 1.22, "asymmetry": 0.8, "isotope": "27Al", "quadrupole_coupling_size_MHz": 4.33, "highest_NQR_line_MHz": 1.18}, "Al3": {"Vzz_1e21_V_per_m2": 1.06, "asymmetry": 0.98, "isotope": "27Al", "quadrupole_coupling_size_MHz": 3.76, "highest_NQR_line_MHz": 0.996}}}, "structure": {"cell": {"a": 4.475, "b": 10.411, "c": 12.872}, "sites": [["Sr", "2a", 0, 0, 0], ["Sr", "4i", 0, 0, 0.3121], ["Au", "4h", 0, 0.2252, 0.5], ["Al", "2d", 0.5, 0, 0.5], ["Al", "8l", 0, 0.2806, 0.1255], ["Al", "8l", 0, 0.3641, 0.3321]], "relaxed_in": "r²SCAN", "starting_structure": "a calculated one from the Alexandria database"}, "ground_state": {"method": "r²SCAN", "program": "dft", "energy_above_hull_meV_per_atom": 104, "magnetic_order": "none"}, "notes_on_the_results": {"notes": ["By Löwdin's projections in the DFT code, Au's d orbitals hold 9.55 electrons, and dxy + dx²−y² − (dxz + dyz)/2 − dz² is −0.07, with z along the axis of Vzz. These counts move charge from anions to cations, so they compare only between sites with like neighbours, and to about 0.03 electron. A positive imbalance makes Vzz more positive, but uneven p orbitals, which aren't counted, often outweigh it.", "The gradient at Au is less sure than the known error says. Those of linear gold(I) were 11 to 38% too small, and those of square-planar gold(III) up to 1.9 mm/s off, most of all where the measured one is near zero.", "At Sr1, Sr2, Al1, Al2 and Al3, a coarser mesh of k-points may change the gradient by up to a quarter, or by 0.04 × 10²¹ V/m² where it is small.", "Where the asymmetry is near 1, Vzz's sign and axis say little."]}, "run_times": {"this_property": ["r²SCAN single point with electric field gradients (14 atoms, 648 k-points): 52 s on 4 vCPUs (Intel Xeon).", "r²SCAN single point with electric field gradients on a coarser k-mesh as a check (14 atoms, 288 k-points): 81 s on 4 vCPUs (Intel Xeon).", "r²SCAN single point (14 atoms, 288 k-points): 9 s on 16 vCPUs (Intel Xeon).", "Together these used 11 vCPU-minutes."]}}